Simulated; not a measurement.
{"formula": "ZnSc2O4", "space_group": "Fd-3m", "property": "point defect", "of": {"defect": "Zr on Sc's site"}, "method": {"name": "DD-RSH-CAM supercell at one k-point, with the atoms held where r²SCAN left them after a search in PBEsol, and corrected for its size", "program": "VASP 6.6.1, with our DFT code for the band gap and the permittivities, and pydefect 0.10.1 for the correction", "known_error": "Seventeen donors' levels were 0.19 eV from measured ones on average, but the six deeper than 0.1 eV were 0.4 off and the worst 1.7."}, "notes": ["Charges from +1 to −1 were calculated, in a supercell of 84 atoms whose images lie 10.7 Å apart. There, at one mean-value k-point, away from Γ, VASP relaxed nine defect structures with PBEsol, and then, with r²SCAN, the best at each charge that the defect held. A relaxation stops, often at its first step in the second functional, once it is predicted to gain under 4 meV more in the first or 8 meV in the second, and that gain is counted. One that runs out of steps may have up to 50 meV left. The size correction (after Kumagai and Oba) uses a static permittivity of 15.5.", "Only the nearest neighbours are listed, so longer bonds may be left out.", "In our tests on nine oxides of Zn, Cd or main-group metals, DD-RSH-CAM's gap was always wider than the measured one, by 0.7 eV on average. So this gap may be too wide, and levels may lie nearer one edge or both than is given.", "The remaining notes are on the crystal's structure and ground state.", "The gap in r²SCAN is typically 20 to 30% too narrow, by our tests."], "caution": "Some of these results are doubtful; see the notes after them.", "structure": {"origin_choice": 2, "cell": {"a": 8.727}, "sites": [["Zn", "8a", 0.125, 0.125, 0.125], ["Sc", "16d", 0.5, 0.5, 0.5], ["O", "32e", 0.2587, 0.2587, 0.2587]], "relaxed_in": "r²SCAN", "starting_structure": "a calculated one from the Open Quantum Materials Database"}, "values": {"host_band_gap_eV": 6.41, "stable_charges": [1, 0], "further_charges_may_be_stable": true, "transition_levels": [{"charges": "+1/0", "above_valence_band_eV": 6.29, "below_conduction_band_eV": 0.12}]}, "ground_state": {"method": "r²SCAN", "program": "our DFT code", "energy_above_hull_meV_per_atom": 41, "magnetic_order": "none"}, "notes_on_the_results": {"notes": ["VASP then ran DD-RSH-CAM on two of the defect's structures and on the perfect cell, with the atoms held. Those are the states that were stable in r²SCAN or might become so, with any other spin that lay lowest in PBEsol but that neither of the two could hold, and the hybrid hasn't tested any other charge. The valence-band top is the perfect cell's highest level, moved by r²SCAN's step from its k-point to the true top, and the gap of 6.4 eV is DD-RSH-CAM's by our DFT code. DD-RSH-CAM's share of exact exchange falls from 100% at short range to 24% at long range, which is the inverse of the crystal's electronic permittivity, and is half way between at 0.3 Å.", "As the Fermi level rises through the gap, the defect's charge goes from +1 to 0. (+1/0) lies 6.29 eV above the valence-band top and 0.12 eV below the conduction-band bottom. No negative state was found to be stable in the gap (but no starting structure put a second electron into the first one's distortion).", "Counting from the valence-band top, the study from r²SCAN's energies, in HSE06's gap of 4.9 eV, has (+1/0) at 4.81 eV. That puts (+1/0) 0.07 eV below HSE06's conduction-band bottom. That study's energy at a charge of 0 isn't plain r²SCAN's, whose self-interaction tends to spread a carrier. The trapped electron's energy is taken from its orbital, as calculated in the same structure without that carrier. Not all of that study's levels are settled.", "At a charge of +1, it has 6 O at 2.10 Å, where Sc had 6 O at 2.11 Å. At a charge of 0, with one unpaired electron and 56% of the atoms' spin on one Zr, it has 6 O at 2.15 Å, where Sc had 6 O at 2.11 Å.", "Where Zr has a partly filled d or f shell, its levels are less sure, since its structures and spins come from semilocal functionals, and a hybrid too can misplace such a shell. At a charge of −1 the extra electrons spread widely from each of the search's usual starting structures that settled in PBEsol, whose conduction band lies too low. So three distorted starting structures were relaxed again at a k-point where that band lies 0.48 eV higher. None gave a settled structure with those electrons localised in the gap. A DX centre isn't ruled out."]}, "run_times": {"this_property": ["Our DFT code, r²SCAN DFPT permittivity and Born charges with their ground state (14 atoms, 4×4×4 k-mesh, further k-points of its own for the field's response): 38 s on 4 vCPUs (AMD EPYC 7R43).", "Our DFT code, RPA@r²SCAN dielectric matrix at one q-point with its ground state (14 atoms, 4 k-points, 693 empty bands, 150 eV screening cutoff): 6 s on 16 vCPUs (AMD EPYC).", "Our DFT code, DD-RSH-CAM single point (14 atoms, 3×3×3 k-mesh): 6 s on 16 vCPUs (Intel Xeon 6975P-C).", "Our DFT code, r²SCAN single point (14 atoms, 4×4×4 k-mesh): 3 s on 4 vCPUs (AMD EPYC 9R45).", "Our DFT code, HSE06 single point (14 atoms, 3×3×3 k-mesh): 9 s on 16 vCPUs (AMD EPYC).", "Our DFT code, r²SCAN single point with band energies (14 atoms, 5×5×5 k-mesh, bands at 4 k-points): 6 s on 4 vCPUs (Intel Xeon Platinum 8375C).", "Our DFT code, r²SCAN DFPT Γ-point phonons, permittivity and Born charges with their ground state (14 atoms, 4×4×4 k-mesh, further k-points of its own for the field's response): 87 s on 4 vCPUs (Intel Xeon Platinum 8375C).", "pydefect, finite-size charge corrections, 13 runs: 2 to 3 s each on 4 vCPUs (AMD EPYC), summing to 27 s.", "Its runs, timed or not, include those on the perfect crystal, and the semilocal search for the defect's structures."]}}